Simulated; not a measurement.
{"formula": "Na3CrZr2S6", "space_group": "C2/m", "property": "relaxed structure and formation energy", "method": {"name": "r²SCAN", "program": "dft", "known_error": "On magnetic metals in our tests, it missed measured formation enthalpies by 0.08 eV per atom and volumes by 2% on average. Its competing phases and elements may have used any of our builds. Put on one zero, their energies agreed within 0.13 meV per atom in nine of ten, but about one magnetic run in fifty ended in another state."}, "notes": ["A learned potential took the relaxation's first steps, and DFT finished it. No distortion of lower symmetry was looked for, except any that an order of spins or orbitals brings, so the crystal may be unstable against one.", "The hull is built from a list of measured and predicted phases of these elements, in the same method. Most of those were relaxed by a learned potential and then loosely by DFT, which in a few left the potential's cell as it was.", "In our tests the cohesive energies of 22 transition metals missed by 0.4 eV per atom on average, and a compound carries its elements' errors in proportion.", "The states at the Fermi level are averaged over about 0.1 eV.", "A label such as Na1 counts that element's sites, in the structure's order.", "The formation energy is relative to bcc Na, antiferromagnetic bcc Cr, ω-Zr (lower in r²SCAN than its usual form) and orthorhombic S₈.", "Our list of phases has no other structure of this formula, so none was compared.", "Without a U, r²SCAN can turn an insulating sulfide or selenide with moments into a metal, as r²SCAN did GaV₄S₈ in our tests, though most such metals had no gap in HSE06 either.", "r²SCAN can give a metal moments that are too large, or that the real one lacks, and can choose the wrong order.", "r²SCAN puts the magnetic metals Cr, Fe and Co too low in energy beside many of their compounds, so this crystal's energy above the hull may be too high."], "caution": "Some of these results are doubtful; see the notes after them.", "values": {"formation_energy_eV_per_atom": -1.562, "energy_above_hull_meV_per_atom": 35, "cohesive_energy_eV_per_atom": 4.55, "band_gap_eV": 0.0, "states_at_fermi_level_per_eV_per_atom": 0.27, "unenhanced_sommerfeld_coefficient_mJ_per_K2_per_mol_of_atoms": 0.64, "density_g_per_cm3": 3.48, "volume_Å3_per_atom": 19.72, "magnetic_order": "ferromagnetic", "kind_of_order_is_decided_in_this_method": false, "net_moment_μB_per_formula_unit": 3.0, "dimensions_of_bonding": 3, "is_polar": false, "nearest_neighbours_Å": {"Cr–S": 2.48, "Zr–S": 2.58, "Na–S": 2.8}, "neighbours": {"Na1": "6 S (4 at 2.82 and 2 at 2.90 Å) [NaS₆ octahedron, angles 82 to 98°]", "Na2": "6 S (2 at 2.80, 2 at 2.84 and 2 at 2.85 Å) [NaS₆ octahedron, angles 80 to 100°]", "Cr": "6 S (2 at 2.48 and 4 at 2.62 Å) [CrS₆ octahedron]", "Zr": "6 S (2 at 2.58, 2 at 2.59 and 2 at 2.63 Å) [ZrS₆ octahedron]", "S1": "1 Cr at 2.48 Å, 2 Zr at 2.63 Å and 3 Na (2 at 2.85 and 1 at 2.90 Å)", "S2": "2 Zr at 2.58 and 2.59 Å, 1 Cr at 2.62 Å and 3 Na (1 at 2.80, 1 at 2.82 and 1 at 2.84 Å)"}, "shortest_distances_of_other_pairs_Å": {"Zr–Zr": 3.64, "Cr–Zr": 3.66, "Na–Na": 3.67, "Na–Zr": 3.93, "Na–Cr": 3.93}, "lowest_mixture_of_other_formulas": [{"formula": "Na2ZrS3", "space_group": "C2/m", "share_of_atoms": 0.4, "formation_energy_eV_per_atom": -1.718, "structure_is_from": "the Materials Project"}, {"formula": "Na2Zr3S6", "space_group": "C2/m", "share_of_atoms": 0.367, "formation_energy_eV_per_atom": -1.791, "structure_is_from": "Alexandria"}, {"formula": "NaCrS2", "space_group": "R-3m", "share_of_atoms": 0.2, "formation_energy_eV_per_atom": -1.269, "structure_is_from": "the Materials Project"}, {"formula": "Cr", "share_of_atoms": 0.033}], "energy_above_that_mixture_meV_per_atom": 35}, "structure": {"cell": {"a": 6.389, "b": 11.157, "c": 6.952, "beta": 107.23}, "sites": [["Na", "2a", 0, 0, 0], ["Na", "4g", 0, 0.3355, 0], ["Cr", "2d", 0, 0.5, 0.5], ["Zr", "4h", 0, 0.1718, 0.5], ["S", "4i", 0.247, 0, 0.7104], ["S", "8j", 0.2434, 0.334, 0.7244]], "relaxed_in": "r²SCAN", "before_relaxation": {"source": "a calculated one from the Alexandria database", "space_group": "C2/m", "cell": {"a": 6.374, "b": 11.05, "c": 7.05, "beta": 107.58}, "sites": [["Na", "2a", 0, 0, 0], ["Na", "4g", 0, 0.3311, 0], ["Cr", "2d", 0, 0.5, 0.5], ["Zr", "4h", 0, 0.1661, 0.5], ["S", "4i", 0.2516, 0, 0.7176], ["S", "8j", 0.2332, 0.3391, 0.7173]]}}, "notes_on_the_results": {"notes": ["Through its 6 S, each Na shares edges with 6 Na, 2 Cr and 4 Zr, and corners with 2 Cr and 4 Zr. Through its 6 S, Cr shares edges with 6 Na and 6 Zr, and corners with 6 Na. Through its 6 S, Zr shares edges with 6 Na, 3 Cr and 3 Zr, and corners with 6 Na.", "The magnetic order is undecided, since the lowest states are too close to rank with confidence."]}, "run_times": {"relaxation_and_ground_state": ["The learned potential PET-OMat, first guess at the structure, which DFT may not use (12 atoms): 12 s on 4 vCPUs (AMD EPYC).", "r²SCAN single point (12 atoms, 45 k-points, spin-polarised): 11 s on 4 vCPUs (AMD EPYC).", "r²SCAN single point, 11 runs (spin-polarised): from 15 s (12 atoms, 192 k-points, light settings) to 66 s (24 atoms, 225 k-points) on 16 vCPUs (Intel Xeon), summing to 6.4 min.", "r²SCAN relaxation (12 atoms, 180 k-points, spin-polarised, 8 steps): 56 s on 16 vCPUs (Intel Xeon).", "r²SCAN single point with band energies, 2 runs (12 atoms, 450 k-points, spin-polarised): 42 s (bands at 16 k-points) and 69 s (bands at 272 k-points) on 16 vCPUs (Intel Xeon).", "Together these used 2.5 vCPU-hours."]}}